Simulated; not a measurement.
{"reaction": "Si(NMe2)3(OtBu) → Si(NMe2)2(OtBu) + NMe2", "what": "Loss of NMe2 from (tert-butoxy)tris(dimethylamino)silane as a radical, in the gas", "ligands": {"NMe2": "dimethylamido", "OtBu": "tert-butoxo"}, "about": "Each species is calculated as one uncharged molecule in vacuum, in its lowest form found, whatever its form in a real solid, liquid or vapour. Molecules are chosen to fill series, and some have never been made.", "series": ["Loss of NMe2 from M(NMe2)3(OtBu) as a radical, in the gas", "Loss of X from Si(OtBu)X3 as a radical, in the gas", "Loss of NMe2 from Si(NMe2)3Z as a radical, in the gas"], "method": {"program": "The DFT code, in Gaussian basis sets, with all electrons and scalar relativity (X2C).", "structures": "Shapes, conformers and spins were searched with the learned potential OrbMol-v2. The lowest few of each spin were then relaxed in PBE0-D3(BJ), which also gave the harmonic vibrations. That used x2c-TZVPPall on C and H, and the energies' basis on other atoms.", "energies": "Single points on those structures, each with a search for lower electronic states, in x2c-TZVPPall (quadruple zeta from K on) with added diffuse functions, and with no counterpoise correction. Open shells are unrestricted, and so is a singlet where that lowers it. Each species has the spin that is lowest in ωB97M-V, which is the main method. ωB97M(2) is a double hybrid.", "CCSD(T)": "On restricted Hartree–Fock orbitals, in x2c-TZVPPall, plus MP2's change on going to x2c-QZVPPall with added diffuse functions. Hf to Hg instead have cc-pwCVTZ-PP and cc-pwCVQZ-PP, with core potentials. The valence is correlated, with any shells just under it, and the rest is frozen. It isn't extrapolated to a complete basis.", "thermal_terms": "An ideal gas at 1 bar, of rigid rotors with PBE0-D3(BJ)'s unscaled harmonic vibrations. The entropy of modes under about 100 cm⁻¹ is damped by Grimme's formula. Only one conformer counts, so entropies and free energies of floppy molecules are rough. All the methods share these terms, and the spin–orbit shift.", "charges_and_bond_orders": "Intrinsic charges and spin populations come from the DFT code's own form of intrinsic atomic orbitals, and bond orders are Wiberg–Mayer indices in similar orbitals.", "spin_orbit_coupling": "Only degenerate radicals' first-order lowering is counted, from their PBE0 orbitals, or for a free atom from the DFT code's built-in PBE atom."}, "check_against_measurements": "This reaction counts as unchecked, as the check had too few cases like it. On 36 measured main-group bond enthalpies (nearly all to H, halogens or alkyls, and none of them to Ga or In), ωB97M-V is off by a mean of 10 kJ/mol (3.1%), and passes the marks that were set beforehand.", "check_of_the_search": "Of 139 random reactions that were searched again, with 2.5 times the effort and other random starts, 0 of 263 species and 2 of 32 saddles came out over 4 kJ/mol lower. The largest fall in a barrier was 41 kJ/mol (13%). The reaction enthalpies moved by a mean of 0.1 kJ/mol (0.04%). That leaves out 1 whose repeat hadn't ended.", "products_less_reactants": {"enthalpy_at_298_K_kJ_per_mol": {"ωB97M-V": 426.5, "PBE0-D3(BJ)": 393.2, "r²SCAN-D4": 375.5, "ωB97M(2)": 422.8, "CCSD(T)": 420.4}, "agreement": "The 5 values agree on its sign. They span 51 kJ/mol, or 12% of ωB97M-V's.", "its_parts_kJ_per_mol": {"ωB97M-V electronic energy": 441.2, "spin–orbit shift": 0.0, "PBE0-D3(BJ) zero-point energy": -18.4, "heating to 298 K": 3.7}, "PBE0-D3(BJ)_entropy_at_298_K_J_per_mol_K": 214, "ωB97M-V_Gibbs_energy_at_1_bar_kJ_per_mol": {"298 K": 363, "500 K": 320, "700 K": 278}, "D3(BJ)_dispersion's_part_of_PBE0's_value_kJ_per_mol": 28.2}, "the_broken_bond_in_PBE0-D3(BJ)": {"ligand": "NMe2", "distances_Å": {"Si–N": 1.719}, "bond_order": 0.82, "relaxed_force_constant_N_per_m": 418, "ligand's_intrinsic_charge_e": -0.37, "ligand's_Bader_charge_e": -0.79, "electronic_energy_to_part_the_unrelaxed_fragments_kJ_per_mol": 419, "their_relaxation_afterwards_kJ_per_mol": {"the rest": -11, "the ligand": -1}}, "ceilings_on_the_rate": {"method": "A rough ceiling, as no path was searched: the equilibrium constant, times the rate at which the two products would rejoin if every collision of hard spheres 5 Å across did so, and at most kT/h. A barrier to rejoining, a change of spin or the need to line up makes the real rate lower, perhaps by powers of ten. It's the forward rate alone, in the high-pressure limit, so a small molecule at a reactor's pressure can be far slower, and a surface far faster. The rates aren't checked against measurements, and an error of 10 kJ/mol changes one 8-fold at 300 °C. The methods share their entropies, whose error can be tenfold too, and isn't in the spread.", "200 °C": {"log10_of_the_rate_per_s": {"ωB97M-V": -26.1, "PBE0-D3(BJ)": -22.4, "r²SCAN-D4": -20.5, "ωB97M(2)": -25.7, "CCSD(T)": -25.4}, "spread_across_methods_in_powers_of_ten": 5.6, "in_ωB97M-V": {"set_by": "the products' parting", "ΔH_kJ_per_mol": 426, "log10_of_the_prefactor_of_exp(−ΔH/RT)_per_s": 20.9}}, "300 °C": {"log10_of_the_rate_per_s": {"ωB97M-V": -18.0, "PBE0-D3(BJ)": -14.9, "r²SCAN-D4": -13.3, "ωB97M(2)": -17.6, "CCSD(T)": -17.4}, "spread_across_methods_in_powers_of_ten": 4.6, "in_ωB97M-V": {"set_by": "the products' parting", "ΔH_kJ_per_mol": 425, "log10_of_the_prefactor_of_exp(−ΔH/RT)_per_s": 20.7}}, "400 °C": {"log10_of_the_rate_per_s": {"ωB97M-V": -12.2, "PBE0-D3(BJ)": -9.7, "r²SCAN-D4": -8.3, "ωB97M(2)": -12.0, "CCSD(T)": -11.8}, "spread_across_methods_in_powers_of_ten": 4.0, "in_ωB97M-V": {"set_by": "the products' parting", "ΔH_kJ_per_mol": 424, "log10_of_the_prefactor_of_exp(−ΔH/RT)_per_s": 20.6}}}, "species": [{"species": "Si(NMe2)3(OtBu)", "name": "(tert-butoxy)tris(dimethylamino)silane", "formula": "C10H27N3OSi", "spin": "singlet", "starts_relaxed": {"by the learned potential": 40, "by DFT, until clearly higher": 1}, "in_PBE0-D3(BJ)": {"bonds_to_the_centre": [{"ligand": "NMe2", "count": 3, "distances_Å": {"Si–N": 1.719}, "bond_order": 0.82, "relaxed_force_constant_N_per_m": 418, "ligand's_intrinsic_charge_e": -0.37}, {"ligand": "OtBu", "count": 1, "distances_Å": {"Si–O": 1.639}, "bond_order": 0.76, "relaxed_force_constant_N_per_m": 438, "ligand's_intrinsic_charge_e": -0.44}], "angles_degrees": {"N–Si–N": [105, 110, 114], "N–Si–O": [102, 109, 117]}, "centre's_charge_e": {"intrinsic": 1.55, "Bader": 3.18}, "dipole_moment_D": 0.88, "highest_filled_level_eV": -5.81, "orbital_gap_eV": 5.56, "zero_point_energy_kJ_per_mol": 987.8, "entropy_at_298_K_J_per_mol_K": 613, "strongest_harmonic_infrared_bands_[cm⁻¹,km/mol]": [[1026, 396], [1232, 275], [2970, 252], [2979, 261], [3012, 314]], "atoms_Å": "Si 0.000 0.000 0.000; C 0.754 -2.649 -0.191; N 0.466 -1.519 0.655; C 0.353 -1.878 2.044; H -0.041 -3.408 -0.154; H 0.865 -2.330 -1.227; H 1.687 -3.140 0.116; H 0.160 -0.996 2.655; H 1.279 -2.344 2.406; H -0.460 -2.599 2.222; C 0.013 -0.059 -2.803; N 0.688 0.187 -1.558; C 2.112 0.339 -1.697; H 0.198 0.756 -3.515; H -1.061 -0.127 -2.641; H 0.352 -0.990 -3.284; H 2.572 0.570 -0.735; H 2.356 1.158 -2.385; H 2.594 -0.570 -2.086; C 1.757 1.091 1.871; N 0.516 1.167 1.145; C -0.053 2.492 1.154; H 2.188 0.093 1.794; H 1.608 1.315 2.936; H 2.497 1.810 1.492; H -0.295 2.809 2.177; H -0.969 2.517 0.567; H 0.639 3.237 0.735; C -2.810 0.090 1.782; C -2.789 -0.241 0.297; C -3.923 0.480 -0.414; C -2.906 -1.743 0.079; O -1.593 0.235 -0.304; H -2.698 1.164 1.935; H -3.755 -0.226 2.229; H -2.000 -0.417 2.308; H -3.825 1.559 -0.280; H -4.891 0.167 -0.020; H -3.895 0.264 -1.483; H -2.853 -1.973 -0.987; H -3.857 -2.116 0.466; H -2.098 -2.272 0.585"}}, {"species": "Si(NMe2)2(OtBu)", "name": "(tert-butoxo)bis(dimethylamido)silicon", "formula": "C8H21N2OSi", "spin": "doublet", "⟨S²⟩_in_ωB97M-V": 0.752, "starts_relaxed": {"by the learned potential": 32, "by DFT, until clearly higher": 2}, "in_PBE0-D3(BJ)": {"bonds_to_the_centre": [{"ligand": "NMe2", "count": 2, "distances_Å": {"Si–N": 1.719}, "bond_order": 0.88, "relaxed_force_constant_N_per_m": 402, "ligand's_intrinsic_charge_e": -0.36}, {"ligand": "OtBu", "count": 1, "distances_Å": {"Si–O": 1.654}, "bond_order": 0.8, "relaxed_force_constant_N_per_m": 403, "ligand's_intrinsic_charge_e": -0.44}], "angles_degrees": {"N–Si–N": [107], "N–Si–O": [102, 116]}, "centre's_charge_e": {"intrinsic": 1.1, "Bader": 2.36}, "centre's_intrinsic_spin_population": 0.71, "dipole_moment_D": 0.57, "highest_filled_level_eV": -4.91, "orbital_gap_eV": 3.53, "zero_point_energy_kJ_per_mol": 766.7, "entropy_at_298_K_J_per_mol_K": 547, "strongest_harmonic_infrared_bands_[cm⁻¹,km/mol]": [[1016, 182], [1026, 243], [1226, 153], [2981, 221], [2990, 193]], "atoms_Å": "Si 0.000 0.000 0.000; C -2.641 0.657 0.562; N -1.447 -0.060 0.925; C -1.476 -0.600 2.263; H -2.825 1.516 1.224; H -3.524 0.008 0.613; H -2.559 1.031 -0.460; H -0.549 -1.135 2.475; H -2.310 -1.303 2.388; H -1.594 0.190 3.019; C -0.155 -2.738 -0.239; N 0.674 -1.582 -0.006; C 2.081 -1.849 -0.175; H -1.207 -2.481 -0.116; H 0.088 -3.535 0.475; H -0.017 -3.147 -1.249; H 2.312 -2.203 -1.189; H 2.662 -0.950 0.022; H 2.406 -2.627 0.526; C 1.845 2.729 -0.785; C 1.414 2.310 0.613; C 2.510 2.607 1.622; C 0.125 3.017 1.010; O 1.234 0.896 0.639; H 2.031 3.804 -0.829; H 2.759 2.206 -1.069; H 1.068 2.482 -1.511; H 2.203 2.286 2.618; H 2.729 3.676 1.651; H 3.422 2.072 1.354; H -0.219 2.664 1.983; H -0.663 2.829 0.276; H 0.283 4.096 1.067"}}, {"species": "NMe2", "name": "dimethylaminyl radical", "formula": "C2H6N", "smiles": "C[N]C", "spin": "doublet", "⟨S²⟩_in_ωB97M-V": 0.754}], "run_times": ["search over shapes, conformers and spins, with the learned potential OrbMol-v2, 3 runs (9 to 42 atoms): 11 to 585 s each on 4 vCPUs (AMD EPYC).", "PBE0-D3(BJ) relaxations and vibrations, in the DFT code, 2 runs (33 to 42 atoms): 321 to 385 s each on 16 vCPUs (AMD EPYC).", "single points in four functionals, with PBE0's charges and bond orders, in the DFT code, 2 runs (33 to 42 atoms): 157 to 304 s each on 16 vCPUs (AMD EPYC).", "PBE0-D3(BJ) relaxations and vibrations, in the DFT code (9 atoms): 16 s on 4 vCPUs (AMD EPYC).", "single points in four functionals, with PBE0's charges and bond orders, in the DFT code (9 atoms): 31 s on 4 vCPUs (AMD EPYC).", "CCSD(T) in a triple-zeta basis, and MP2 in a quadruple-zeta one, in the DFT code, 2 runs (33 to 42 atoms): 106 to 137 s each on one H200.", "CCSD(T) in a triple-zeta basis, and MP2 in a quadruple-zeta one, in the DFT code (9 atoms): 28 s on 8 vCPUs (AMD EPYC).", "PBE0-D3(BJ) single points of the two unrelaxed fragments, in the DFT code (33 atoms): 11 s on 16 vCPUs (AMD EPYC)."]}